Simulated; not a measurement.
{"formula": "Ca2HfZrN4", "space_group": "P2/m", "property": "refractive index and optical absorption", "method": {"name": "r²SCAN by independent particles, moved to HSE06's gap, without excitons, local fields, phonons or spin–orbit coupling", "program": "dft", "known_error": "In our tests on 54 crystals with direct gaps over 1.2 eV, it missed the refractive index measured below the gap by 3% on average, while Abbe numbers were about a quarter too high, and absorption near the edge was often only half the measured."}, "notes": ["The onsets share the error of HSE06's gap. In our tests on 150 semiconductors to which it gave 1 to 4 eV, HSE06 missed the measured gap by 0.3 eV on average, and was up to about 1 eV too narrow in ionic ones."], "caution": "Some of these results are doubtful; see the notes after them.", "structure": {"cell": {"a": 5.706, "b": 3.294, "c": 5.904, "beta": 108.8}, "sites": [["Ca", "1a", 0, 0, 0], ["Ca", "1e", 0.5, 0.5, 0], ["Hf", "1f", 0, 0.5, 0.5], ["Zr", "1g", 0.5, 0, 0.5], ["N", "2m", 0.236, 0, 0.7137], ["N", "2n", 0.26, 0.5, 0.2859]], "relaxed_in": "r²SCAN", "starting_structure": "a calculated one from the Alexandria database"}, "values": {"refractive_index_at_long_wavelengths": 2.76, "electronic_permittivity": 7.64, "refractive_index_at_589_nm": 3.37, "refractive_index_at_589_nm_by_polarisation": {"perpendicular to the ab plane": 3.24, "along a": 3.43, "along b": 3.43}, "birefringence_at_long_wavelengths": 0.157, "birefringence_at_589_nm": 0.194, "abbe_number": null, "onset_of_direct_absorption_at_1_per_μm_eV": 2.12, "onset_above_band_gap_eV": 0.71, "onset_of_direct_absorption_at_10_per_μm_eV": 2.28, "direct_absorption_at_589_nm_per_μm": 0.68, "efficiency_of_an_ideal_solar_cell_0.5_μm_thick_by_direct_absorption_percent": 12.6}, "ground_state": {"method": "r²SCAN", "program": "dft", "energy_above_hull_meV_per_atom": 1, "magnetic_order": "none"}, "notes_on_the_results": {"notes": ["Every transition is moved up by 0.58 eV, which makes the least direct gap 1.42 eV, as in HSE06. That is also its band gap, to within 0.02 eV.", "The transition across r²SCAN's least direct gap, at Γ, is forbidden or nearly so: its Kane energy 2|p|²/m is under 0.01 eV. The first transition at that point whose mean Kane energy is 1 eV or more lies 0.73 eV higher.", "Direct absorption that is under 1 per μm, but can still matter in a thick piece, begins at the least direct gap of 1.42 eV.", "The polarisations' onsets lie close together: their spread, from where one reaches 1 per μm to where all do, is 0.03 eV.", "Up to 8 eV, the mean ε₂, smoothed, has a peak of 7.0 at 4.4 eV.", "Light of 589 nm lies above the direct gap, so the index there is the real part of a complex one, which we haven't tested and which can change fast with the wavelength. The mean index rises by 0.1700 from 656 to 486 nm, for an Abbe number of 14.0, which doesn't count, since the crystal absorbs at or near those wavelengths.", "Sunlight (AM1.5G) offers 32.3 mA/cm² above the band gap of 1.41 eV, of which a film 500 nm thick on a mirror, with no reflection at its front, absorbs 12.6. With only the radiative loss of a perfect absorber with that gap, a film's efficiency would be 12.6%.", "The remaining notes are on the crystal's structure and ground state.", "At its size, the gap in r²SCAN is typically 20 to 40% too narrow, by our tests, and can be under half the real one."]}, "run_times": {"this_property": ["HSE06 single point (8 atoms, 128 k-points): 14 s on 16 vCPUs (AMD EPYC).", "r²SCAN single point with independent-particle optics, 2 runs (8 atoms, 324 k-points): 23 s (1 k-point for the optics, 31 empty bands) and 8.4 min (44 empty bands) on 4 vCPUs (AMD EPYC).", "Together these used 39 vCPU-minutes."]}}